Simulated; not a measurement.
{"formula": "ZrOS", "space_group": "P2_13", "property": "point defect", "of": {"defect": "N on O's site"}, "method": {"name": "HSE06 supercell at one k-point, with the atoms held where r²SCAN left them after a search in PBEsol, and corrected for its size", "program": "VASP 6.6.1, with our DFT code for the band gap and the permittivities, and pydefect 0.10.1 for the correction", "known_error": "Only two deep acceptors' levels were checked, which were 0.06 and 0.13 eV deeper than measured."}, "notes": ["Charges from +1 to −1 were calculated, in a supercell of 48 atoms whose images lie 9.9 Å apart. There, at one mean-value k-point, away from Γ, VASP relaxed nine defect structures with PBEsol, and then, with r²SCAN, the best at each charge that the defect held. A relaxation stops, often at its first step in the second functional, once it is predicted to gain under 4 meV more in the first or 8 meV in the second, and that gain is counted. One that runs out of steps may have up to 50 meV left. The size correction (after Kumagai and Oba) uses a static permittivity of 16.9.", "Each charge's spin was chosen at a k-point that splits degenerate levels, and in PBEsol unless another came close there, so a higher one may be the true one. Only the nearest neighbours are listed, so longer bonds may be left out.", "The remaining notes are on the crystal's structure and ground state.", "The gap in r²SCAN is typically 20 to 30% too narrow, by our tests."], "caution": "Some of these results are doubtful; see the notes after them.", "values": {"host_band_gap_eV": 3.54, "stable_charges": [0, -1], "transition_levels": [{"charges": "0/-1", "above_valence_band_eV": 0.76, "below_conduction_band_eV": 2.78}]}, "structure": {"cell": {"a": 5.723}, "sites": [["Zr", "4a", 0.3213, 0.3213, 0.3213], ["O", "4a", 0.905, 0.905, 0.905], ["S", "4a", 0.5821, 0.5821, 0.5821]], "relaxed_in": "r²SCAN", "starting_structure": "a measured one from the Crystallography Open Database"}, "ground_state": {"method": "r²SCAN", "program": "our DFT code", "energy_above_hull_meV_per_atom": 0, "magnetic_order": "none"}, "notes_on_the_results": {"notes": ["VASP then ran HSE06 on four of the defect's structures and on the perfect cell, with the atoms held. Those are the states that were stable in r²SCAN or might become so, and the hybrid hasn't tested any other charge. The valence-band top is the perfect cell's highest level, moved by r²SCAN's step from its k-point to the true top, and the gap of 3.5 eV is HSE06's by our DFT code.", "A carrier is widely spread in the hybrid. In so small a cell its exchange with itself and the size correction then make its level too deep, so that isn't settled.", "A charge of +1 isn't counted, since its last carriers are probably the band's own, which only so small a cell holds near the defect.", "As the Fermi level rises through the gap, the defect's charge seems to go from +1 to 0, then −1. (+1/0) isn't settled, and came out 0.08 eV above the valence-band top and 3.46 eV below the conduction-band bottom. (0/−1) lies 0.76 eV above the valence-band top and 2.78 eV below the conduction-band bottom.", "Counting from the valence-band top, the study from r²SCAN's energies, in the same gap, has (0/−1) at 0.80 eV.", "At a charge of −1, it has 3 Zr at 2.04 Å, where O had 3 Zr at 2.09 Å. At a charge of 0, with one unpaired electron and 65% of the atoms' spin on one N, it has 3 Zr at 2.13 Å, where O had 3 Zr at 2.09 Å. At a charge of +1, with two unpaired electrons and 36% of the atoms' spin on one N, it has 3 Zr at 2.13 to 2.15 Å, where O had 3 Zr at 2.09 Å.", "At a charge of +1 a carrier has a wide orbital, which in so small a cell gains up to 0.17 eV too much by exchange with itself, so it may be bound that much less.", "HSE06 often makes so wide a gap too narrow, by a few tenths of an eV or, in the widest, by over 2 eV, so levels may lie further from one edge or both than is given, and one just inside the true gap may be missed.", "The remaining notes are on the crystal's structure and ground state.", "An estimate puts this formula's other structure higher. It rests on a stored DFT result in our DFT code's r²SCAN+rVV10, shifted by a fit to the scale of our DFT code's r²SCAN. Only the shift depends on a structure that a learned potential relaxed."]}, "run_times": {"this_property": ["Our DFT code, r²SCAN single point (12 atoms, 54 k-points): 7 s on 4 vCPUs (AMD EPYC).", "Our DFT code, HSE06 single point with band energies (12 atoms, 54 k-points, bands at 3 k-points): 35 s on 16 vCPUs (AMD EPYC).", "Our DFT code, r²SCAN single point with band energies (12 atoms, 5×5×5 k-mesh, bands at 4 k-points): 8 s on 4 vCPUs (AMD EPYC).", "Our DFT code, r²SCAN DFPT Γ-point phonons, permittivity and Born charges with their ground state (12 atoms, 54 k-points, further k-points of its own for the field's response): 15 s on 16 vCPUs (AMD EPYC).", "pydefect, finite-size charge corrections, 18 runs: 2 to 3 s each on 4 vCPUs (Intel Xeon), summing to 41 s.", "Its runs, timed or not, include those on the perfect crystal, and the semilocal search for the defect's structures."]}}